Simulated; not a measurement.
{"formula": "CuSiO3·H2O", "space_group": "R-3", "property": "relaxed structure and ground state", "method": {"name": "B3LYP", "program": "dft", "in_general": "The crystal is relaxed with density functional theory in a plane-wave PAW code, using B3LYP, a hybrid functional that was fitted to molecules, with a fifth of exact exchange, with spin. DFT starts from a learned potential's guess (PET-MAD or PET-OMat) where that lies near the starting structure, and from the starting structure too where the guess goes far. A few collinear magnetic orders are tried wherever a moment survives, and the relaxation keeps the starting symmetry unless such an order lowers it. All this is at 0 K, for perfectly ordered crystals, without zero-point energy, spin–orbit coupling, a Hubbard U or long-range dispersion forces. Here r²SCAN relaxes each crystal first and searches its magnetic orders. B3LYP then relaxes it again on a coarser k-mesh, and its energy is corrected to the usual mesh by the change that r²SCAN shows between the two. In HSE06, where we tested it, that leaves an error of about 2 meV per atom in an insulator, and up to 20 in a metal. Where both functionals give a crystal no moments and a gap of over 0.15 eV, and r²SCAN shows that the coarser mesh displaces its structure, that is corrected in the same way."}, "structure": {"cell": {"a": 14.742, "c": 7.827}, "sites": [["Cu", "18f", 0.0046, 0.407, 0.4363], ["H", "18f", 0.0283, 0.1497, 0.9524], ["H", "18f", 0.0597, 0.8893, 0.1928], ["Si", "18f", 0.0408, 0.8242, 0.5417], ["O", "18f", 0.0165, 0.7192, 0.4379], ["O", "18f", 0.0422, 0.8639, 0.0761], ["O", "18f", 0.0654, 0.5599, 0.3811], ["O", "18f", 0.0717, 0.1804, 0.4194]], "relaxed_in": "B3LYP", "starting_structure": "a measured one from the Crystallography Open Database", "before_relaxation": {"space_group": "R-3", "cell": {"a": 14.566, "c": 7.778}, "sites": [["Cu", "18f", 0.0039, 0.4065, 0.437], ["H", "18f", 0.04, 0.146, 0.941], ["H", "18f", 0.053, 0.891, 0.18], ["Si", "18f", 0.0418, 0.8244, 0.5413], ["O", "18f", 0.0188, 0.7193, 0.4359], ["O", "18f", 0.0398, 0.8578, 0.0785], ["O", "18f", 0.0656, 0.5588, 0.3806], ["O", "18f", 0.0715, 0.1809, 0.4173]]}}, "values": {"volume_Å3_per_atom": 10.23, "density_g_per_cm3": 3.2, "formation_energy_eV_per_atom": -1.704, "band_gap_eV": 4.1, "least_direct_gap_eV": 4.11, "magnetic_order": "antiferromagnetic", "net_spin_moment_μB_per_formula_unit": 0.0, "largest_atomic_spin_moment_μB": 0.75}, "measured": ["Measured at an unlisted temperature: a = 14.566 Å and c = 7.778 Å (Ribbe et al., American Mineralogist 62, 807, 1977; COD 9000576). The relaxed volume is 3.1% larger. In the measured cell, the relaxed fractional coordinates put every atom but H within 0.08 Å of its measured place, and every H within 0.23 Å. A measured place of H is often rough, above all where it was found with X-rays, which hardly see H and put it too near the atom that it is bonded to."], "notes_on_the_results": {"notes": ["Relaxed CuSiO₃·H₂O: space group R-3, 48 atoms in the primitive cell, 10.23 Å³ per atom, 3.20 g/cm³", "Neighbours: Cu has 5 O (4 at 1.96 to 2.01 and 1 at 2.57 Å) [1 more O at 2.75 Å]. H1 has 1 O at 0.98 Å, and faces 1 O at 1.72 Å (O–H···O 159°). H2 has 1 O at 0.97 Å, and faces 1 O at 1.89 Å (O–H···O 170°). Si has 4 O (2 at 1.62 and 2 at 1.65 Å) [SiO₄ tetrahedron, angles 106 to 112°]. O1 and O3 have 1 Si at 1.62 Å and 2 Cu at 1.96 to 2.01 Å. O2 has 2 H at 0.97 and 0.98 Å (110° apart) and 1 Cu at 2.57 Å. O4 has 2 Si at 1.65 Å (131° apart). The shortest Cu–Cu distance is 2.98 Å, Si–Si 3.01 Å and Cu–Si 3.13 Å.", "DFT ends in this structure both from the starting structure and from a learned potential's guess. Those two relaxations were in r²SCAN, from whose result B3LYP went on.", "Formation energy: −1.704 eV per atom, from fcc Cu (space group Fm-3m), H₂ molecules, Si (space group Fd-3m) and O₂ molecules.", "Magnetism: undecided, since the lowest states are too close to rank with confidence. One has a net moment of 0.3 μB per formula unit, and the results here are for another, which is antiferromagnetic, with no net moment. That doubt is from r²SCAN's search. Spins are opposed in all of the Cu–Cu pairs at 2.98 Å and in 2/3 at 3.18 Å. The spins form alternating (110) layers, 1.4 to 2.8 Å apart. The moments within atomic spheres, whose radii are about 0.4 of each atom's shortest bond and so grow with it, are Cu ±0.75; O1 ±0.10 and 0.00 μB. r²SCAN searched the magnetic orders from nine collinear starts, and its best with opposed spins was then relaxed in B3LYP, as were parallel spins. In B3LYP it lies 2.8 meV per Cu below them. In r²SCAN itself, the best order with opposed spins lies 6.8 meV per Cu below parallel spins.", "r²SCAN had relaxed the crystal to 9.91 Å³ per atom.", "Band gap (B3LYP): 4.10 eV, indirect, from a point near k = (0.33, 0, 0.33) to the zone-boundary point k = (0.5, 0.5, 0). The least direct gap is 4.11 eV, at the zone-boundary point k = (0.5, 0, 0.5). On this structure r²SCAN's gap is 1.72 eV, from the zone-boundary point k = (0.5, 0, 0.5) to the zone-boundary point k = (0.5, 0.5, 0), and its least direct gap is 1.75 eV. Here k is in the reciprocal axes of the conventional cell."]}, "run_times": {"this_calculation": ["The learned potential PET-MAD, first guess at the structure, which DFT may not use (48 atoms): 19 s on 4 vCPUs (Intel Xeon).", "r²SCAN single point, 12 runs (48 atoms, spin-polarised): from 6 s (3×3×3 k-mesh, light settings) to 1.7 min (96 k-points) on 16 vCPUs, summing to 5.4 min.", "r²SCAN single point, 3 runs (48 atoms): from 15 s to 25 s (both of those: 5 k-points, spin-polarised) on 4 vCPUs (Intel Xeon), summing to 57 s.", "r²SCAN relaxation, 9 runs (48 atoms, spin-polarised): from 21 s (3×3×3 k-mesh, 7 steps) to 94 s (3×3×3 k-mesh, 6 steps) on 16 vCPUs, summing to 8.2 min.", "B3LYP single point, 2 runs (48 atoms, 5 k-points, spin-polarised): 38 to 53 s each on 16 vCPUs (AMD EPYC).", "PBEsol+U single point, 4 runs (48 atoms, spin-polarised): from 11 s (5 k-points) to 36 s (8 k-points) on 4 vCPUs (Intel Xeon), summing to 85 s.", "PBEsol+U search for the lowest filling of the orbitals, 2 runs (48 atoms, spin-polarised, light settings): 79 s (8 k-points) and 2.7 min (5 k-points) on 4 vCPUs (Intel Xeon).", "B3LYP single point, 2 runs (48 atoms, 5 k-points, spin-polarised): 2.1 to 7.0 min each on 16 vCPUs.", "B3LYP relaxation, 2 runs (48 atoms, 5 k-points, spin-polarised): 2.8 min (8 steps) and 4.8 min (7 steps) on 16 vCPUs (Intel Xeon).", "r²SCAN single point with band energies, 2 runs (48 atoms, 96 k-points, spin-polarised): 1.8 min (bands at 68 k-points) and 4.5 min (bands at 131 k-points) on 16 vCPUs (AMD EPYC).", "B3LYP single point with band energies (48 atoms, 3×3×3 k-mesh, bands at 3 k-points, spin-polarised): 4.8 min on 32 vCPUs (Intel Xeon).", "Together these used 13 vCPU-hours."]}}